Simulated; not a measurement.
{"formula": "Hf6FeCo5", "space_group": "Immm", "property": "electric field gradients and quadrupole couplings", "method": {"name": "r²SCAN", "program": "dft", "known_error": "In our tests on 74 crystals, none a known magnet or with a U, 83 quadrupole couplings lay typically 10% from the measured ones, but small ones can be far off, and in four salts with nearly degenerate d orbitals Fe's Mössbauer splittings were mostly 1.6 to 3 times too large."}, "notes": ["The gradients are for atoms at rest. Vzz is the tensor's principal value of largest size. A coupling is the size of eQVzz/h, for the isotope's tabulated quadrupole moment Q (Stone, IAEA, INDC(NDS)-0833, 2021). A site's number counts its element's sites in the structure's order.", "Spin–orbit coupling is left out, which can move the gradients at and beside Hf. In our tests it moved some heavy elements' by next to nothing, and Bi's in Bi₂Se₃ by over half.", "The gradients are those of the magnetic state, whose order, uneven filling of the orbitals or slight distortion can give a site a gradient or an asymmetry that the structure's symmetry forbids. Where it makes a site's atoms differ, the largest is given. An NQR line leaves out the hyperfine field of that order, which would split it.", "The remaining notes are on the crystal's structure and ground state.", "r²SCAN puts the magnetic metals Cr, Fe and Co too low in energy beside many of their compounds, so one that has been made can seem unstable, most of all where that element is among its competing phases.", "r²SCAN can give a metal moments that are too large, or that the real one lacks, and can choose the wrong order."], "caution": "Some of these results are doubtful; see the notes after them.", "structure": {"cell": {"a": 4.477, "b": 6.329, "c": 13.432}, "sites": [["Hf", "4g", 0, 0.2479, 0], ["Hf", "8l", 0, 0.2512, 0.3344], ["Fe", "2b", 0, 0.5, 0.5], ["Co", "2c", 0.5, 0.5, 0], ["Co", "4i", 0, 0, 0.1671], ["Co", "4j", 0.5, 0, 0.3337]], "relaxed_in": "r²SCAN", "starting_structure": "a calculated one from the Alexandria database"}, "values": {"sites": {"Hf1": {"Vzz_1e21_V_per_m2": -2.41, "asymmetry": 0.84, "isotope": "177Hf", "quadrupole_coupling_size_MHz": 196, "highest_NQR_line_MHz": 38.9}, "Hf2": {"Vzz_1e21_V_per_m2": -2.03, "asymmetry": 0.1, "isotope": "177Hf", "quadrupole_coupling_size_MHz": 166, "highest_NQR_line_MHz": 35.4}, "Fe": {"Vzz_1e21_V_per_m2": null}, "Co1": {"Vzz_1e21_V_per_m2": -0.85, "asymmetry": 0.11, "Vzz_axis": "along b", "isotope": "59Co", "quadrupole_coupling_size_MHz": 8.64, "highest_NQR_line_MHz": 1.85}, "Co2": {"Vzz_1e21_V_per_m2": 0.43, "asymmetry": 0.14, "Vzz_axis": "along b", "isotope": "59Co", "quadrupole_coupling_size_MHz": 4.35, "highest_NQR_line_MHz": 0.929}, "Co3": {"Vzz_1e21_V_per_m2": 0.07, "asymmetry": 0.95, "Vzz_axis": "along b", "isotope": "59Co", "quadrupole_coupling_size_MHz": 0.677, "highest_NQR_line_MHz": 0.131}}}, "ground_state": {"method": "r²SCAN", "program": "dft", "energy_above_hull_meV_per_atom": 3, "magnetic_order": "ferromagnetic"}, "notes_on_the_results": {"notes": ["In 10²¹ V/m², Vzz comes out as +0.17 (asymmetry 0.45) at Fe. That isn't given as a value, since it changes much with the k-points.", "At Co1, a coarser mesh of k-points changes the gradient by 13%.", "At Co3, a coarser mesh of k-points changes the gradient by 45%.", "By Löwdin's projections, Co1's d orbitals hold 7.78 electrons, and dxy + dx²−y² − (dxz + dyz)/2 − dz² is −0.02, with z along the axis of Vzz; Co2's d orbitals hold 7.77 electrons, and dxy + dx²−y² − (dxz + dyz)/2 − dz² is +0.01, with z along the axis of Vzz; Co3's d orbitals hold 7.77 electrons, and dxy + dx²−y² − (dxz + dyz)/2 − dz² is 0.00, with z along the axis of Vzz. These counts move charge from anions to cations, so they compare only between sites with like neighbours, and to about 0.03 electron. A positive imbalance makes Vzz more positive, but uneven p orbitals, which aren't counted, often outweigh it.", "At Hf1 and Hf2, a coarser mesh of k-points may change the gradient by up to a quarter, or by 0.04 × 10²¹ V/m² where it is small.", "Where the asymmetry is near 1, Vzz's sign and axis say little."]}, "run_times": {"this_property": ["r²SCAN single point with electric field gradients, 2 runs (12 atoms, spin-polarised): 47 s (480 k-points) and 2.3 min (960 k-points) on 16 vCPUs.", "r²SCAN single point (12 atoms, 480 k-points, spin-polarised): 87 s on 16 vCPUs (Intel Xeon).", "Together these used 73 vCPU-minutes."]}}